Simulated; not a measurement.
{"subject": "A step of wet etching: the Ta–O bond of TaO(OH)₂–OTaO(OH)₂, attacked in water by HF, with 3 further water molecules", "context": "The cluster is a free molecule that stands for one site of Ta₂O₅, with no lattice to hold it. A metal starts with at most four neighbours here, fewer than it has in many solids, and so may react far more easily than its film. Its levels include its uptake of water, which is taken to be fast, so they aren't like for like with a nonmetal's. It can take up only the case's own few waters, which it shares with any second metal, so it may still have too few. The etchant is met in dilute HF. Clusters and etchants are crossed systematically, so this needn't be a workable etch, and one step's rate isn't a film's etch rate.", "cluster_smiles": "[O]=[Ta]([OH])([OH])[O:2][Ta:1](=[O])([OH])[OH]", "etchant_smiles": "[FH:3]", "numbered_atoms": "1 is the centre, 2 leaves it, and 3 or an atom like it attacks. Protons on N, O, S and halogens are free to move, so the names are of the starting forms.", "total_charge": 0, "method": {"search": "A learned potential (OrbMol-v2), with a correction for the solvent that we fitted to DFT, searched at random for the complexes, intermediates and saddles, with protons passing directly or by way of the other molecules. It kept only paths on which the named etchant breaks the named bond, though a water may bind the centre too, and which leave the cluster's other bonds whole. So an attack by another of the molecules, on another bond or on a capping group may be faster. It also left out structures with a further bridge to a metal, which can be much lower. Most of that search ran on a quicker network that we taught to copy the potential, which then refined the lowest. A second search tried more of the waters on each metal, and other ways of sharing them and their protons, at the minima and saddles of the likelier paths, and a third did so again at those that then seemed to decide the barrier. DFT converged those that seemed clearly lower, and ωB97M-V chose among them. B3LYP-D4 binds each of a metal's ligands about 10 kJ/mol more weakly than ωB97M-V. That, and its liking for H₃O⁺, were then allowed for in choosing those forms, the paths and the side wells. All structures are closed shells, so no path by way of radicals, or of the solid's own electrons and holes, was searched.", "structures_and_vibrations": "B3LYP-D4 in PySCF, in a C-PCM continuum of water with SMD's radii (but at least 2 Å for metals), then converged the lowest candidates, followed each saddle downhill to both its ends by relaxations in short steps, and gave the vibrations, by differences of its forces. Its basis is def2-SVP on H to F, and def2-TZVP on heavier atoms without the main groups' f functions, with diffuse functions on N, chalcogens and halogens. Every structure, vibration and energy here is from DFT or beyond. ", "energies": "Final energies are single points by PySCF, in the def2-TZVPD basis with density fitting, in SMD's continuum of water at 25 °C, with SMD18's radii for Br and I and at least 2 Å for each metal. Elements past Kr have def2's scalar-relativistic core potentials, and there is no other relativity, no spin–orbit coupling and no counterpoise correction. The second continuum is C-PCM, with 1.2 times the van der Waals radii (1.32 Å for H, and at least 2.4 Å for metals) and no surface tensions. The values in a vacuum are on the same structures. There most ions with two or more negative charges don't bind their last electrons, which only the basis holds in. CCSD(T) is a composite estimate of its basis limit in a vacuum, with ωB97M-V's solvation energy added: Hartree–Fock in quadruple zeta, MP2's correlation extrapolated from triple and quadruple zeta (both by PySCF), and Psi4's DLPNO-CCSD(T) less its local MP2 in triple zeta, with its normal cut-offs, but for a tight one on pairs and looser ones on triples. The bases are jun-cc-pV(n+d)Z for H, B to F and Al to Cl, cc-pwCVnZ for the d block, and aug-cc-pwCVnZ less its highest diffuse shell for the heavier p block, with core potentials from Cu on. The d block's outer cores and the heavier p block's d shells are correlated, and other cores are frozen. On 14 small reactions of ours, the local approximation was 0.014 eV (0.6% of their mean size) from canonical CCSD(T) on average, and at most 0.04 eV (3%), and bound every complex a little too weakly.", "charges_and_bond_orders": "Charges, Wiberg's bond orders (both in intrinsic atomic orbitals) and frontier levels are ωB97M-V's in SMD. Atoms are numbered by their lines in that point's own structure, and angles are in degrees.", "free_energies": "A free energy adds to each method's energy the zero-point and thermal terms of a rigid rotor and harmonic oscillator, with Grimme's free-rotor entropy for soft modes, at 1 mol/L. Each state is the lowest arrangement that was found for it, with no symmetry number or entropy of conformers, so values are for one bond. Changes of conformer and of hydrogen bonds, the moves of protons away from an intermediate's centre or within the reactants' and products' complexes, and a metal's uptake of water are all taken to be fast.", "barriers_and_rates": "The barrier is the largest rise in free energy along the path, from the separate reactants, their complex, or any intermediate that is reached before that rise's top. B3LYP-D4, with estimated thermal terms, judges which minima off the path are so reached. But where such a minimum seemed deep enough to raise the barrier, and its way in lay within about 30 kJ/mol of that top, ωB97M-V at 25 °C settles it for all methods. Every method's barrier is along the path that is lowest by ωB97M-V, which needn't be its own lowest. Rates are Eyring's, with no tunnelling or recrossing. The continuum is that of pure water at 25 °C at every temperature, which is a rough stand-in for a hot or concentrated bath, and its own entropy is counted in the energy. Bringing molecules together costs a gas's entropy here, so a barrier from the separate reactants probably grows too fast with temperature, by roughly 15 kJ/mol in 100 K, and these rates give no reliable activation energy."}, "known_errors": "These calculations missed their check against measurements, in every method. On 31 measured rates of molecules in water, ωB97M-V's barriers are 13 kJ/mol (17%) off on average, which is over a hundredfold in rate. It orders 49 of 53 clearly different pairs of molecules' rates rightly, but its differences are about as far off as the measured ones are large. Against 19 etch rates of Si, Ge and their compounds, each taken as one site's barrier, it's 27 kJ/mol (30%) off, and orders only 16 of 21 clear pairs rightly, so it doesn't predict selectivities. Its 22 activation energies are 30 kJ/mol (51%) too low on average. No molecule tested an oxidation, fluoride's attack on Si, or any bond of Si or Ge but Si–O, and nothing tested HfO₂, ZrO₂, a low-k film or any III–V compound but AlN. For metals, ωB97M-V's barriers are 15 kJ/mol (29%) too low on average for eight exchanges on dissolved Al and Ga. Against nine etch rates of metals' oxides they are 44 (54%) too low, and order only 8 of 14 clear pairs rightly. In our own tests, three new searches in place of the one, with an earlier and less thorough way of following them up, moved 102 barriers by 4 kJ/mol (6%) on average, 13 of them by over 10, and by at most 26. Converging and vibrating the structures again in a triple-zeta basis on every atom moved 21 smaller cases' barriers by 1.2 kJ/mol (1.4%) on average, and by at most 4. The forces leave out the grid's response. Adding it, on a finer grid, moved 34 structures' free energies by 0.3 kJ/mol on average (0.4% of a typical barrier), and by at most 3.", "separate_reactants": {"about": "The zero of every level is the cluster alone at 1 mol/L, and the etchant together with its waters at 1 mol/L, each in the continuum. Its metal has taken up no more water there, so the other levels include any that it then binds.", "cluster": {"centre": "Ta6", "centre's_charge": 2.02, "centre's_neighbours": [{"atoms": "Ta6–O5", "group": "O(Ta), which leaves", "length_ang": 1.925, "bond_order": 0.86, "charge": -0.82, "hydrogen_bonds_accepted": 0}, {"atoms": "Ta6–O7", "group": "O", "length_ang": 1.758, "bond_order": 1.72, "charge": -0.82, "hydrogen_bonds_accepted": 0, "angle_from_the_leaving_atom": 108}, {"atoms": "Ta6–O8", "group": "OH", "length_ang": 1.923, "bond_order": 0.92, "charge": -0.82, "hydrogen_bonds_accepted": 0, "angle_from_the_leaving_atom": 110}, {"atoms": "Ta6–O9", "group": "OH", "length_ang": 1.923, "bond_order": 0.91, "charge": -0.82, "hydrogen_bonds_accepted": 0, "angle_from_the_leaving_atom": 110}], "highest_filled_eV": -11.182, "lowest_empty_eV": 0.544}, "etchant_with_its_waters": {"molecules": "HF + 3 H₂O", "highest_filled_eV": -11.694}}, "mechanism": "binding first: the metal takes a new group, beside its waters or in place of one, and the bond breaks afterwards", "lowest_path_found": [{"point": "the reactants' complex", "molecules": "Ta₂H₁₁O₁₀⁺ + F⁻", "free_energy_at_25_C_kJ_per_mol": {"ωB97M-V": -72.7, "PBE0-D3(BJ)": -56.0, "r²SCAN-D4": -74.6, "LC-ωPBE-D3(BJ)": -77.4, "ωB97M-V in C-PCM": -115.0}, "energy_without_thermal_terms_by_ωB97M-V_kJ_per_mol": -128.3, "centre": "Ta6", "centre's_charge": 2.05, "centre's_neighbours": [{"atoms": "Ta6–O5", "group": "O(Ta), which leaves", "length_ang": 1.967, "bond_order": 0.76, "charge": -0.8, "hydrogen_bonds_accepted": 0}, {"atoms": "Ta6–O7", "group": "OH", "length_ang": 1.957, "bond_order": 0.83, "charge": -0.85, "hydrogen_bonds_accepted": 0, "angle_from_the_leaving_atom": 88}, {"atoms": "Ta6–O8", "group": "OH", "length_ang": 1.865, "bond_order": 1.11, "charge": -0.8, "hydrogen_bonds_accepted": 0, "angle_from_the_leaving_atom": 97}, {"atoms": "Ta6–O9", "group": "OH", "length_ang": 1.999, "bond_order": 0.71, "charge": -0.82, "hydrogen_bonds_accepted": 1, "angle_from_the_leaving_atom": 82}, {"atoms": "Ta6–O11", "group": "OH", "length_ang": 1.934, "bond_order": 0.92, "charge": -0.8, "hydrogen_bonds_accepted": 0, "angle_from_the_leaving_atom": 165}]}, {"point": "saddle 1", "what": "Between the two ends of its descents, Ta6–F10 forms.", "unstable_mode_per_cm": "87i", "that_mode_mostly_changes": ["Ta6–F10"], "free_energy_at_25_C_kJ_per_mol": {"ωB97M-V": -52.8, "PBE0-D3(BJ)": -32.2, "r²SCAN-D4": -53.1, "LC-ωPBE-D3(BJ)": -53.5, "ωB97M-V in C-PCM": -89.0}, "energy_without_thermal_terms_by_ωB97M-V_kJ_per_mol": -125.9, "centre": "Ta6", "centre's_charge": 1.94, "centre's_neighbours": [{"atoms": "Ta6–O5", "group": "O(Ta), which leaves", "length_ang": 1.969, "bond_order": 0.74, "charge": -0.82, "hydrogen_bonds_accepted": 0}, {"atoms": "Ta6–O7", "group": "OH", "length_ang": 1.985, "bond_order": 0.74, "charge": -0.82, "hydrogen_bonds_accepted": 1, "angle_from_the_leaving_atom": 88}, {"atoms": "Ta6–O9", "group": "OH₂", "length_ang": 2.23, "bond_order": 0.34, "charge": -0.72, "hydrogen_bonds_accepted": 0, "angle_from_the_leaving_atom": 81}, {"atoms": "Ta6–F10", "group": "F", "length_ang": 2.977, "bond_order": 0.05, "charge": -0.69, "hydrogen_bonds_accepted": 2, "angle_from_the_leaving_atom": 77}, {"atoms": "Ta6–O11", "group": "O", "length_ang": 1.758, "bond_order": 1.75, "charge": -0.78, "hydrogen_bonds_accepted": 0, "angle_from_the_leaving_atom": 108}, {"atoms": "Ta6–O12", "group": "OH", "length_ang": 1.957, "bond_order": 0.84, "charge": -0.85, "hydrogen_bonds_accepted": 0, "angle_from_the_leaving_atom": 145}]}, {"point": "intermediate 1", "what": "an intermediate with the bond whole, and a new group other than water on the metal", "molecules": "Ta₂H₁₁O₁₀F", "free_energy_at_25_C_kJ_per_mol": {"ωB97M-V": -131.5, "PBE0-D3(BJ)": -101.5, "r²SCAN-D4": -127.3, "LC-ωPBE-D3(BJ)": -132.9, "ωB97M-V in C-PCM": -185.4}, "energy_without_thermal_terms_by_ωB97M-V_kJ_per_mol": -196.7, "centre": "Ta6", "centre's_charge": 2.03, "centre's_neighbours": [{"atoms": "Ta6–O5", "group": "O(Ta), which leaves", "length_ang": 1.923, "bond_order": 0.9, "charge": -0.81, "hydrogen_bonds_accepted": 0}, {"atoms": "Ta6–O7", "group": "OH", "length_ang": 2.009, "bond_order": 0.7, "charge": -0.83, "hydrogen_bonds_accepted": 1, "angle_from_the_leaving_atom": 85}, {"atoms": "Ta6–O8", "group": "OH₂", "length_ang": 2.244, "bond_order": 0.33, "charge": -0.73, "hydrogen_bonds_accepted": 0, "angle_from_the_leaving_atom": 80}, {"atoms": "Ta6–O9", "group": "OH", "length_ang": 1.923, "bond_order": 0.93, "charge": -0.79, "hydrogen_bonds_accepted": 0, "angle_from_the_leaving_atom": 101}, {"atoms": "Ta6–F10", "group": "F", "length_ang": 1.968, "bond_order": 0.62, "charge": -0.58, "hydrogen_bonds_accepted": 0, "angle_from_the_leaving_atom": 91}, {"atoms": "Ta6–O11", "group": "OH", "length_ang": 1.939, "bond_order": 0.9, "charge": -0.81, "hydrogen_bonds_accepted": 0, "angle_from_the_leaving_atom": 162}]}, {"point": "saddle 2", "what": "Between the two ends of its descents, H21 moves from O12 to O5.", "unstable_mode_per_cm": "1231i", "that_mode_mostly_changes": ["O12–H21", "O5–H21"], "free_energy_at_25_C_kJ_per_mol": {"ωB97M-V": -58.0, "PBE0-D3(BJ)": -34.5, "r²SCAN-D4": -64.0, "LC-ωPBE-D3(BJ)": -60.7, "ωB97M-V in C-PCM": -107.5}, "energy_without_thermal_terms_by_ωB97M-V_kJ_per_mol": -118.9, "centre": "Ta6", "centre's_charge": 2.04, "centre's_neighbours": [{"atoms": "Ta6–O5", "group": "OH(Ta), which leaves", "length_ang": 1.937, "bond_order": 0.85, "charge": -0.83, "hydrogen_bonds_accepted": 0}, {"atoms": "Ta6–O7", "group": "OH", "length_ang": 1.923, "bond_order": 0.94, "charge": -0.79, "hydrogen_bonds_accepted": 0, "angle_from_the_leaving_atom": 100}, {"atoms": "Ta6–O8", "group": "OH", "length_ang": 1.993, "bond_order": 0.74, "charge": -0.82, "hydrogen_bonds_accepted": 1, "angle_from_the_leaving_atom": 88}, {"atoms": "Ta6–O9", "group": "OH₂", "length_ang": 2.271, "bond_order": 0.31, "charge": -0.72, "hydrogen_bonds_accepted": 0, "angle_from_the_leaving_atom": 83}, {"atoms": "Ta6–F10", "group": "F", "length_ang": 1.975, "bond_order": 0.61, "charge": -0.59, "hydrogen_bonds_accepted": 0, "angle_from_the_leaving_atom": 161}, {"atoms": "Ta6–O11", "group": "OH", "length_ang": 1.929, "bond_order": 0.93, "charge": -0.8, "hydrogen_bonds_accepted": 0, "angle_from_the_leaving_atom": 96}], "other_changing_bonds": [{"atoms": "O5–H21", "length_ang": 1.179, "bond_order": 0.43}, {"atoms": "O12–H21", "length_ang": 1.258, "bond_order": 0.37}]}, {"point": "intermediate 2", "what": "an intermediate with the bond whole, and a new group other than water on the metal", "molecules": "Ta₂H₁₁O₁₀F", "free_energy_at_25_C_kJ_per_mol": {"ωB97M-V": -105.0, "PBE0-D3(BJ)": -73.8, "r²SCAN-D4": -98.7, "LC-ωPBE-D3(BJ)": -103.3, "ωB97M-V in C-PCM": -143.1}, "energy_without_thermal_terms_by_ωB97M-V_kJ_per_mol": -176.9, "centre": "Ta6", "centre's_charge": 1.96, "centre's_neighbours": [{"atoms": "Ta6–O5", "group": "OH(Ta), which leaves", "length_ang": 2.142, "bond_order": 0.45, "charge": -0.81, "hydrogen_bonds_accepted": 0}, {"atoms": "Ta6–O7", "group": "OH", "length_ang": 2.007, "bond_order": 0.69, "charge": -0.83, "hydrogen_bonds_accepted": 1, "angle_from_the_leaving_atom": 86}, {"atoms": "Ta6–O8", "group": "OH", "length_ang": 1.953, "bond_order": 0.86, "charge": -0.83, "hydrogen_bonds_accepted": 0, "angle_from_the_leaving_atom": 165}, {"atoms": "Ta6–O9", "group": "O", "length_ang": 1.776, "bond_order": 1.64, "charge": -0.78, "hydrogen_bonds_accepted": 1, "angle_from_the_leaving_atom": 94}, {"atoms": "Ta6–F10", "group": "F", "length_ang": 1.97, "bond_order": 0.61, "charge": -0.59, "hydrogen_bonds_accepted": 0, "angle_from_the_leaving_atom": 83}, {"atoms": "Ta6–O11", "group": "OH₂", "length_ang": 2.399, "bond_order": 0.21, "charge": -0.73, "hydrogen_bonds_accepted": 0, "angle_from_the_leaving_atom": 81}]}, {"point": "saddle 3", "what": "Between the two ends of its descents, Ta6–O5 breaks and H21 moves from O8 to O12.", "unstable_mode_per_cm": "92i", "that_mode_mostly_changes": ["O5–Ta6"], "free_energy_at_25_C_kJ_per_mol": {"ωB97M-V": -69.5, "PBE0-D3(BJ)": -44.2, "r²SCAN-D4": -66.9, "LC-ωPBE-D3(BJ)": -70.2, "ωB97M-V in C-PCM": -107.6}, "energy_without_thermal_terms_by_ωB97M-V_kJ_per_mol": -137.0, "centre": "Ta6", "centre's_charge": 1.98, "centre's_neighbours": [{"atoms": "Ta6–O5", "group": "OH(Ta), which leaves", "length_ang": 2.945, "bond_order": 0.06, "charge": -0.81, "hydrogen_bonds_accepted": 0}, {"atoms": "Ta6–O7", "group": "OH", "length_ang": 2.019, "bond_order": 0.66, "charge": -0.83, "hydrogen_bonds_accepted": 1, "angle_from_the_leaving_atom": 79}, {"atoms": "Ta6–O8", "group": "OH", "length_ang": 2.038, "bond_order": 0.62, "charge": -0.84, "hydrogen_bonds_accepted": 1, "angle_from_the_leaving_atom": 79}, {"atoms": "Ta6–O9", "group": "O", "length_ang": 1.762, "bond_order": 1.71, "charge": -0.8, "hydrogen_bonds_accepted": 0, "angle_from_the_leaving_atom": 173}, {"atoms": "Ta6–F10", "group": "F", "length_ang": 1.971, "bond_order": 0.62, "charge": -0.59, "hydrogen_bonds_accepted": 0, "angle_from_the_leaving_atom": 79}, {"atoms": "Ta6–O11", "group": "OH", "length_ang": 1.98, "bond_order": 0.76, "charge": -0.86, "hydrogen_bonds_accepted": 1, "angle_from_the_leaving_atom": 64}], "other_changing_bonds": [{"atoms": "O8–H21", "length_ang": 1.518, "bond_order": 0.19}, {"atoms": "O12–H21", "length_ang": 1.029, "bond_order": 0.64}]}, {"point": "the products' complex", "molecules": "TaH₈O₆⁺ + TaH₃O₄F⁻", "free_energy_at_25_C_kJ_per_mol": {"ωB97M-V": -83.8, "PBE0-D3(BJ)": -64.7, "r²SCAN-D4": -84.3, "LC-ωPBE-D3(BJ)": -85.3, "ωB97M-V in C-PCM": -119.6}, "energy_without_thermal_terms_by_ωB97M-V_kJ_per_mol": -148.5, "centre": "Ta6", "centre's_charge": 2.02, "centre's_neighbours": [{"atoms": "Ta6–O5", "group": "OH(Ta), which leaves", "length_ang": 6.156, "bond_order": 0, "charge": -0.8, "hydrogen_bonds_accepted": 0}, {"atoms": "Ta6–O7", "group": "OH", "length_ang": 1.999, "bond_order": 0.71, "charge": -0.82, "hydrogen_bonds_accepted": 1}, {"atoms": "Ta6–O8", "group": "OH", "length_ang": 1.956, "bond_order": 0.85, "charge": -0.84, "hydrogen_bonds_accepted": 0}, {"atoms": "Ta6–O9", "group": "O", "length_ang": 1.781, "bond_order": 1.57, "charge": -0.8, "hydrogen_bonds_accepted": 1}, {"atoms": "Ta6–F10", "group": "F", "length_ang": 1.974, "bond_order": 0.61, "charge": -0.59, "hydrogen_bonds_accepted": 0}, {"atoms": "Ta6–O11", "group": "OH", "length_ang": 2.017, "bond_order": 0.66, "charge": -0.85, "hydrogen_bonds_accepted": 1}]}], "barrier": {"at_25_C_kJ_per_mol": {"ωB97M-V": 73.5, "PBE0-D3(BJ)": 67.0, "r²SCAN-D4": 63.3, "LC-ωPBE-D3(BJ)": 72.1, "ωB97M-V in C-PCM": 77.9}, "range_over_the_methods_kJ_per_mol": 14.6, "that_range_as_percent_of_ωB97M-V's_barrier": 20, "by_ωB97M-V_it_runs": "from intermediate 1 to saddle 2", "its_parts_by_ωB97M-V_kJ_per_mol": {"energy_in_a_vacuum": 44.0, "the_continuum": 33.7, "zero_point_energy": -7.4, "thermal_enthalpy": -3.7, "minus_T_times_entropy": 7.0}, "the_same_rise_by_the_structures'_B3LYP-D4_kJ_per_mol": 74.4}, "rates": [{"celsius": 25, "barrier_by_ωB97M-V_kJ_per_mol": 73.5, "log10_of_the_rate_per_second_with_1_mol_per_L_of_etchant": {"ωB97M-V": -0.1, "PBE0-D3(BJ)": 1.0, "r²SCAN-D4": 1.7, "LC-ωPBE-D3(BJ)": 0.2, "ωB97M-V in C-PCM": -0.9}}, {"celsius": 80, "barrier_by_ωB97M-V_kJ_per_mol": 74.9, "log10_of_the_rate_per_second_with_1_mol_per_L_of_etchant": {"ωB97M-V": 1.8, "PBE0-D3(BJ)": 2.8, "r²SCAN-D4": 3.3, "LC-ωPBE-D3(BJ)": 2.0, "ωB97M-V in C-PCM": 1.1}}], "net_reaction": {"about": "That bond's reaction with the neutral reagent, between separate molecules in the continuum with no explicit water, each at 1 mol/L but for water, which is pure. Against eight measured equilibria, ωB97M-V's net reactions are 28 kJ/mol (109%) too favourable for the four in which HF replaces a borate's OH, and 6 (47%) off on average for the rest. Against the NBS tables (Wagman et al., J. Phys. Chem. Ref. Data 11, Suppl. 2, 1982), ωB97M-V in SMD hydrates a lone HF 14 kJ/mol (43%) too weakly, and a water 4 kJ/mol (16%) too strongly, which by itself makes the side with HF too high.", "smiles": "F + [O]=[Ta]([OH])([OH])[O][Ta](=[O])([OH])[OH] >> [O]=[Ta]([OH])([OH])[F] + [O]=[Ta]([OH])([OH])[OH]", "free_energy_at_25_C_kJ_per_mol": {"ωB97M-V": -27.2, "PBE0-D3(BJ)": -24.6, "r²SCAN-D4": -29.8, "LC-ωPBE-D3(BJ)": -27.6, "CCSD(T)": -17.4, "ωB97M-V in C-PCM": -20.1}, "energy_without_thermal_terms_by_ωB97M-V_kJ_per_mol": -15.5}, "other_saddles_or_held_points": {"about": "These are the structures' own B3LYP-D4 energies, with no thermal terms, above the reactants' complex. None is on the paths above.", "list": [{"between": ["the products' complex", "intermediate 1"], "is_a_saddle": true, "energy_kJ_per_mol": 11.3, "changing_bonds_ang": ["O–H 1.04", "O–Ta 3.30", "O–H 1.47"]}, {"between": ["the products' complex", "an intermediate with the bond whole, and a new group other than water on the metal"], "is_a_saddle": true, "energy_kJ_per_mol": 31.2, "changing_bonds_ang": ["O–Ta 3.28"]}, {"between": ["intermediate 2", "an intermediate with the bond whole, and a new group other than water on the metal"], "is_a_saddle": true, "energy_kJ_per_mol": 33.3, "changing_bonds_ang": ["O–H 1.26", "O–H 1.62", "O–H 1.17"]}, {"between": ["the reactants' complex", "intermediate 2"], "is_a_saddle": true, "energy_kJ_per_mol": 52.6, "changing_bonds_ang": ["Ta–F 2.99", "F–H 1.00", "O–H 1.44"]}]}, "starts_in_the_search": 10118, "series": ["MO(OH)₂–OMO(OH)₂, in which what changes is the element M", "TaO(OH)₂–OTaO(OH)₂ with each etchant"], "structures_ang": {"the separate cluster": ["O -0.142 1.440 -2.378", "Ta -0.532 1.682 -0.681", "O -2.404 2.093 -0.513", "O 0.510 3.146 0.005", "O -0.118 0.062 0.274", "Ta 0.558 -1.716 0.570", "O 1.246 -2.305 -0.937", "O -0.866 -2.887 1.118", "O 1.922 -1.690 1.924", "H -3.028 2.115 -1.255", "H 1.171 3.635 -0.509", "H -1.169 -3.655 0.610", "H 2.852 -1.922 1.772"], "the reactants' complex": ["O -2.313 0.203 2.021", "Ta -0.575 0.815 1.470", "O 0.096 1.210 3.236", "O -1.042 2.639 1.041", "O -0.578 0.170 -0.325", "Ta 0.015 -0.453 -2.094", "O -1.615 0.319 -2.851", "O -0.129 -2.279 -1.740", "O 1.725 0.399 -1.504", "F -0.313 -3.145 0.518", "O 0.764 -0.580 -3.872", "O 1.546 1.275 0.914", "O 0.263 -1.181 1.871", "H 0.943 1.135 3.695", "H -1.383 2.916 0.177", "H -0.221 -2.687 -0.774", "H -2.311 0.603 -2.238", "H 1.772 0.954 -0.017", "H 1.220 0.012 -4.486", "H 2.476 0.432 -2.114", "H -2.943 -0.263 1.450", "H 2.246 0.973 1.514", "H 0.344 -1.449 2.798", "H 0.013 -2.018 1.310"], "saddle 1": ["O -1.865 1.352 1.871", "Ta -0.229 1.551 0.864", "O -0.574 3.327 0.155", "O 0.813 2.142 2.366", "O 0.353 -0.269 0.848", "Ta 1.000 -1.901 -0.043", "O 2.115 -0.738 -1.203", "O 1.481 1.697 -0.542", "O -0.914 -2.698 0.779", "F -1.700 -1.506 -1.232", "O 2.143 -2.697 1.030", "O 0.616 -3.226 -1.432", "O -1.338 0.889 -0.908", "H -0.361 3.737 -0.695", "H 1.291 1.560 2.976", "H 1.466 2.335 -1.273", "H -1.187 -2.309 1.627", "H -1.514 -2.300 0.063", "H -2.682 0.985 1.501", "H 2.993 -1.013 -1.507", "H 1.830 0.820 -0.894", "H -0.140 -3.050 -2.015", "H -1.538 -0.116 -1.069", "H -2.058 1.428 -1.269"], "intermediate 1": ["O 0.612 1.175 -1.642", "Ta 0.286 -0.830 -1.688", "O 2.043 -1.437 -2.195", "O -0.381 -0.542 -3.505", "O 0.678 -0.701 0.230", "Ta 0.475 0.047 1.990", "O -1.480 0.158 1.539", "O 0.765 1.928 0.801", "O 0.381 -1.552 3.054", "F 2.429 0.188 2.185", "O 0.191 1.310 3.434", "O -1.793 -0.228 -1.001", "O -0.521 -2.603 -1.592", "H 2.754 -1.616 -1.560", "H -0.518 0.295 -3.970", "H 0.681 1.757 -0.200", "H 0.462 -2.458 2.720", "H -0.075 2.237 3.503", "H 0.261 1.765 -2.324", "H -2.081 0.679 2.089", "H -1.796 -0.035 -0.007", "H -2.126 0.573 -1.435", "H -1.457 -2.803 -1.453", "H 0.210 2.691 1.025"], "saddle 2": ["O -0.306 -1.793 -1.235", "Ta 0.130 0.039 -1.908", "O 0.032 1.824 -2.647", "O 1.898 0.076 -1.234", "O -0.415 0.728 0.134", "Ta 0.093 0.459 1.984", "O 0.160 2.285 2.582", "O 1.993 0.354 1.390", "O 0.011 -1.729 1.384", "F 0.779 -0.403 3.623", "O -1.695 0.154 2.639", "O -1.979 0.294 -1.512", "O 0.364 -0.691 -3.690", "H -0.701 2.320 -3.038", "H -0.102 -1.853 0.392", "H 2.087 0.188 -0.256", "H 0.765 -2.279 1.649", "H -2.150 -0.559 3.107", "H -1.132 -2.242 -1.468", "H 0.894 2.892 2.399", "H -1.451 0.627 -0.420", "H -2.387 1.067 -1.931", "H 0.420 -1.650 -3.822", "H 2.690 -0.110 1.876"], "intermediate 2": ["O -0.503 -1.478 1.990", "Ta 1.182 -0.634 1.627", "O 1.634 -0.197 3.454", "O 2.217 -2.253 1.526", "O 0.395 -0.664 -0.376", "Ta -1.555 -0.490 -1.244", "O -1.685 1.267 -0.283", "O -3.076 -0.154 -2.423", "O -2.326 -1.510 -0.011", "F -0.833 -1.809 -2.517", "O -0.331 0.894 -2.774", "O -0.030 1.268 1.736", "O 2.525 0.506 0.787", "H 1.268 0.520 3.993", "H 3.155 -2.267 1.278", "H -2.976 0.336 -3.253", "H -1.271 -1.576 1.375", "H -0.698 1.347 0.980", "H 0.231 0.450 -3.430", "H -1.601 2.096 -0.778", "H 0.494 2.085 1.730", "H 1.094 -0.438 -1.010", "H 0.214 1.605 -2.398", "H 2.476 1.095 0.021"], "saddle 3": ["O -1.445 0.704 -0.942", "Ta 0.534 1.643 -0.798", "O -0.534 3.241 -0.636", "O 2.227 2.369 -0.248", "O 1.028 -0.237 -0.844", "Ta 0.013 -2.471 0.784", "O -1.683 -1.427 0.454", "O 0.342 -1.074 2.232", "O -0.613 -3.916 1.574", "F 1.957 -2.777 0.891", "O 0.123 -2.784 -1.167", "O 0.199 1.312 1.352", "O 0.781 1.871 -2.692", "H -1.479 3.448 -0.637", "H 2.522 2.483 0.668", "H 1.111 -1.201 2.808", "H -2.295 -1.299 1.194", "H -0.566 1.752 1.755", "H -0.530 -3.343 -1.614", "H -1.583 -0.151 -0.391", "H 0.257 0.360 1.740", "H -2.236 1.253 -0.825", "H 0.673 -0.953 -1.405", "H 1.196 1.197 -3.253"], "the products' complex": ["O -0.793 1.200 -1.027", "Ta -1.396 1.247 1.106", "O -2.034 0.975 2.908", "O 0.440 0.923 1.362", "O -1.269 3.175 1.129", "Ta 1.900 -1.648 -1.013", "O 1.396 0.087 -1.870", "O 2.457 -2.465 -2.700", "O 0.254 -2.236 -0.671", "F 3.021 -2.970 -0.069", "O 2.502 -0.466 0.507", "O -3.162 1.150 0.315", "O -1.470 -0.973 0.828", "H -1.446 0.785 3.655", "H 1.239 0.401 1.054", "H 0.070 0.779 -1.351", "H -2.046 3.742 1.004", "H 3.002 -0.893 1.219", "H -1.469 1.046 -1.705", "H 2.073 0.746 -2.085", "H -3.517 0.679 -0.452", "H -0.791 -1.457 0.255", "H -2.338 -1.348 0.610", "H 3.376 -2.479 -3.009"]}, "run_times": ["search by a learned potential (OrbMol-v2) plus a model of solvation (24 atoms): 724 s on 32 vCPUs (AMD EPYC).", "convergence of saddles, with the descents to their ends, by B3LYP-D4 in C-PCM water, in PySCF, 11 runs (24 atoms): 509 to 1,114 s each on 8 vCPUs (AMD EPYC, Intel Xeon).", "relaxation of the lowest candidates by B3LYP-D4 in C-PCM water, in PySCF, 6 runs (13 to 24 atoms): 182 to 968 s each on 8 vCPUs (AMD EPYC, Intel Xeon).", "search by a learned potential (OrbMol-v2) plus a model of solvation, 5 runs (11 to 24 atoms): 125 to 1,318 s each on 16 vCPUs (AMD EPYC).", "vibrations by B3LYP-D4 in C-PCM water, in PySCF, 9 runs (13 to 24 atoms): 232 to 1,292 s each on 16 vCPUs (AMD EPYC, Intel Xeon).", "def2-TZVPD single points in PySCF, in four functionals in SMD water, and in ωB97M-V also in C-PCM and a vacuum, 11 runs (24 atoms): 611 to 967 s each on 8 vCPUs (AMD EPYC, Intel Xeon).", "relaxation of the lowest candidates by B3LYP-D4 in C-PCM water, in PySCF, 8 runs (2 to 11 atoms): 12 to 117 s each on 4 vCPUs (AMD EPYC, Intel Xeon).", "vibrations by B3LYP-D4 in C-PCM water, in PySCF, 5 runs (2 to 11 atoms): 7 to 147 s each on 4 vCPUs (AMD EPYC, Intel Xeon).", "def2-TZVPD single points in PySCF, in four functionals in SMD water, and in ωB97M-V also in C-PCM and a vacuum, 6 runs (2 to 13 atoms): 11 to 359 s each on 4 vCPUs (AMD EPYC, Intel Xeon).", "search by a learned potential (OrbMol-v2) plus a model of solvation, 3 runs (2 to 8 atoms): 11 to 170 s each on 4 vCPUs (AMD EPYC)."]}